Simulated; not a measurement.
{"formula": "Ta5Ga2Al", "space_group": "I4/mcm", "property": "relaxed structure and formation energy", "method": {"name": "r²SCAN", "program": "our DFT code", "known_error": "On alloys and other crystals with few anions or none in our tests, it missed measured formation enthalpies by 0.05 eV per atom and volumes by 1.5% on average. Its competing phases and elements may have used any of our builds. Put on one zero, their energies agreed within 0.13 meV per atom in nine of ten, but about one magnetic run in fifty ended in another state."}, "notes": ["A learned potential took the relaxation's first steps, and DFT finished it. No distortion of lower symmetry was looked for, except any that an order of spins or orbitals brings, so the crystal may be unstable against one.", "The values with spin–orbit coupling rest on a further run, with no atom moved. All the others leave it out. In our tests on six compounds, our DFT code and VASP differed by 0.01 eV per atom on average in the coupling's effect on the formation energy.", "The hull is built from a list of measured and predicted phases of these elements, in the same method. Most of those were relaxed by a learned potential and then loosely by DFT, which in a few left the potential's cell as it was.", "In our tests the cohesive energies of 22 transition metals missed by 0.4 eV per atom on average, and a compound carries its elements' errors in proportion.", "The states at the Fermi level are averaged over about 0.1 eV.", "A label such as Ta1 counts that element's sites, in the structure's order.", "The formation energy is relative to bcc Ta, α-Ga and fcc Al.", "Our list of phases has no other structure of this formula, so none was compared."], "values": {"formation_energy_eV_per_atom": -0.309, "energy_above_hull_meV_per_atom": 32, "cohesive_energy_eV_per_atom": 6.44, "band_gap_eV": 0.0, "states_at_fermi_level_per_eV_per_atom": 0.5, "unenhanced_sommerfeld_coefficient_mJ_per_K2_per_mol_of_atoms": 1.19, "density_g_per_cm3": 13.33, "volume_Å3_per_atom": 16.68, "magnetic_order": "none", "formation_energy_with_spin_orbit_eV_per_atom": -0.319, "band_gap_with_spin_orbit_eV": 0.0, "states_at_fermi_level_with_spin_orbit_per_eV_per_atom": 0.52, "dimensions_of_bonding": 3, "is_polar": false, "nearest_neighbours_Å": {"Al–Al": 2.55, "Ta–Ta": 2.55, "Ta–Ga": 2.7}, "neighbours": {"Ta1": "10 Ta (2 at 2.55 and 8 at 3.22 Å) and 4 Ga at 2.70 Å", "Ta2": "4 Ga (1 at 2.71, 1 at 2.73 and 2 at 2.95 Å), 2 Al at 2.71 Å and 9 Ta at 2.92 to 3.39 Å", "Ga": "10 Ta at 2.70 to 2.95 Å", "Al": "2 Al at 2.55 Å and 8 Ta at 2.71 Å"}, "shortest_distances_of_other_pairs_Å": {"Ga–Ga": 3.55}, "lowest_mixture_of_other_formulas": [{"formula": "Ta3Ga2", "space_group": "P4/mbm", "share_of_atoms": 0.625, "formation_energy_eV_per_atom": -0.364, "structure_is_from": "the Materials Project"}, {"formula": "Ta2Al", "space_group": "P4_2/mnm", "share_of_atoms": 0.375, "formation_energy_eV_per_atom": -0.302, "structure_is_from": "the Materials Project"}], "energy_above_that_mixture_meV_per_atom": 32}, "structure": {"cell": {"a": 10.228, "c": 5.101}, "sites": [["Ta", "4b", 0, 0.5, 0.25], ["Ta", "16k", 0.0766, 0.2215, 0], ["Ga", "8h", 0.1647, 0.6647, 0], ["Al", "4a", 0, 0, 0.25]], "relaxed_in": "r²SCAN", "before_relaxation": {"source": "a calculated one, made by putting other elements into a structure from the Materials Project or the Crystallography Open Database and relaxing it with the learned potential PET-OMat", "space_group": "I4/mcm", "cell": {"a": 10.279, "c": 5.149}, "sites": [["Ta", "4b", 0, 0.5, 0.25], ["Ta", "16k", 0.0764, 0.222, 0], ["Ga", "8h", 0.1657, 0.6657, 0], ["Al", "4a", 0, 0, 0.25]]}}, "notes_on_the_results": {"notes": ["No lower state came from starting with parallel spins."]}, "run_times": {"relaxation_and_ground_state": ["The learned potential PET-MAD, first guess at the structure, which DFT may not use (16 atoms): 13 s on 4 vCPUs (AMD EPYC).", "Our DFT code, r²SCAN single point, 5 runs (16 atoms): from 13 s (160 k-points, light settings) to 24 s (320 k-points) on 4 vCPUs (AMD EPYC), summing to 97 s.", "Our DFT code, r²SCAN relaxation (16 atoms, 160 k-points, 5 steps): 13 s on 16 vCPUs (AMD EPYC).", "Our DFT code, r²SCAN single point with band energies (16 atoms, 160 k-points, bands at 129 k-points): 16 s on 16 vCPUs (AMD EPYC).", "Our DFT code, r²SCAN single point with density of states (16 atoms, 81 k-points, 648-point k-mesh for the density of states): 8 s on 16 vCPUs (AMD EPYC).", "Our DFT code, r²SCAN+SOC single point with density of states (16 atoms, 81 k-points, 648-point k-mesh for the density of states): 26 s on 16 vCPUs (AMD EPYC).", "Together these used 24 vCPU-minutes."]}}